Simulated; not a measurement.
{"material": "amorphous AlLuO₃ on 4H-SiC", "family": "amorphous insulators on GaN and silicon carbide", "design": {"channel": "4H-SiC", "host": "Lu", "guest": "Al", "share": 0.5, "nitrogen": 0}, "what": "one periodic stack of amorphous AlLuO₃ and 4H-SiC(0001), with two interfaces", "formula": "Al21Lu21C120H24O75Si120", "method": "Quenched from the melt with the learned potential PET-MAD, and partly relaxed in r²SCAN with the channel's inner planes held. The barriers use this stack's line-up, HSE06 edges for the channel, and dielectric-dependent PBE0 edges for the vibrating glass. The channel is two mirrored halves, whose backs are capped with hydrogen and face each other across a gap.", "check_against_measurements": {"summary": "Barriers for holes were compared with 18 photoemission values from three groups, mostly of simple oxides on GaN. A change of insulator within one group's values was 0.63 eV off, against 1.03 eV for predicting no change, but among the metal oxides alone it was hardly better than predicting no change. Barriers for electrons failed the same check (1.6 eV off, no better than no change), and oxynitrides, the interface's own dipole and the other properties are unchecked.", "properties": {"barrier for holes": {"bar": "missed, with an error in a change of 0.63 eV, where 0.5 was allowed and predicting no change gives 1.03", "least_change_taken_as_resolved": "0.65 eV"}}, "failed": {"barrier for electrons": "an error in a change of 1.63 eV, against a bar of 0.50 and 1.60 for predicting no change"}}, "known_limit": "Against 12 measured cases on GaN and SiC, ten of this method's conduction edges were within about 0.8 eV, as often high as low. MgO's was about 3 eV too low, and that of an oxide of Al and Ti 1.5 eV too high. So a change in the barrier for electrons between insulators was no better than predicting none.", "caveats": ["By our own rule, a cell is partly crystallised if its cations' strongest Bragg peak is over half a perfect crystal's. Glassy ones have 0.15 to 0.4 of it, and some lie between.", "The hybrid's gaps of these glasses can miss those of real films by about 2 eV either way. Silica's is 9.9 eV against a measured 8.9 (Afanas'ev and Stesmans, 2000), and MgO's barriers on GaN are 2.3 eV for holes and 0.1 for electrons, against a measured 1.2 and 2.8 (Supardan and colleagues, 2019)."], "against_photoemission": "This very pair wasn't compared. In the check's Al₂O₃ on 4H-SiC, the insulator's conduction edge over the channel's valence edge is 0.82 eV below one group's measured value, and the barrier for holes is 0.71 eV above one group's measured value. In the check's Al₂Hf₂O₇ on 4H-SiC, the insulator's conduction edge over the channel's valence edge is 0.24 eV below one group's measured value, and the barrier for holes is 1.01 eV above one group's measured value. This design may miss by another amount.", "quench_ps": 14.1, "partly_crystallised": false, "strongest_bragg_peak_of_the_cations": 0.216, "barriers_ev": {"electrons": 0.829, "holes": 2.43}, "r2scan_gap_at_one_k_point_ev": 2.77, "largest_force_left_ev_angstrom": 0.057, "structure_from_learned_potential": {"lattice_angstrom": [[9.228, 5.328, 0.0], [-9.228, 5.328, 0.0], [0.0, 0.0, 44.075]], "sites_fractional": [["Si", 0.0004, 0.4994, 0.6203], ["Si", 0.1665, 0.8332, 0.6224], ["Si", 0.0054, 0.0002, 0.6216], ["Si", 0.1716, 0.3423, 0.6216], ["Si", 0.3358, 0.6703, 0.6213], ["Si", 0.3375, 0.1712, 0.6227], ["Si", 0.5049, 0.5077, 0.6213], ["Si", 0.6735, 0.8425, 0.6228], ["Si", 0.502, 0.0084, 0.6229], ["Si", 0.6713, 0.3375, 0.6204], ["Si", 0.8359, 0.6657, 0.6191], ["Si", 0.8381, 0.17, 0.6222], ["C", 0.1686, 0.6687, 0.6075], ["C", 0.3337, 0.0027, 0.6082], ["C", 0.1707, 0.1716, 0.6088], ["C", 0.3378, 0.5053, 0.607], ["C", 0.5046, 0.8404, 0.6092], ["C", 0.5026, 0.3377, 0.6079], ["C", 0.6705, 0.6742, 0.6075], ["C", 0.8385, 0.0032, 0.6081], ["C", 0.6699, 0.1696, 0.6079], ["C", 0.8349, 0.5, 0.6057], ["C", 0.0026, 0.8341, 0.6069], ["C", 0.0027, 0.3341, 0.607], ["Si", 0.167, 0.6672, 0.5646], ["Si", 0.3332, 0.0004, 0.565], ["Si", 0.1675, 0.1675, 0.5651], ["Si", 0.3338, 0.5007, 0.5644], ["Si", 0.501, 0.8348, 0.5652], ["Si", 0.4999, 0.3338, 0.5647], ["Si", 0.667, 0.6685, 0.5645], ["Si", 0.8339, 0.0001, 0.5648], ["Si", 0.6671, 0.167, 0.5648], ["Si", 0.8334, 0.4996, 0.5637], ["Si", 0.0007, 0.8336, 0.5643], ["Si", 0.0003, 0.3331, 0.5644], ["C", 0.1667, 0.5, 0.5505], ["C", 0.3333, 0.8333, 0.5505], ["C", 0.1667, 1.0, 0.5505], ["C", 0.3333, 0.3333, 0.5505], ["C", 0.5, 0.6667, 0.5505], ["C", 0.5, 0.1667, 0.5505], ["C", 0.6667, 0.5, 0.5505], ["C", 0.8333, 0.8333, 0.5505], ["C", 0.6667, 1.0, 0.5505], ["C", 0.8333, 0.3333, 0.5505], ["C", 0.0, 0.6667, 0.5505], ["C", 0.0, 0.1667, 0.5505], ["Si", 0.1667, 0.5, 0.5075], ["Si", 0.3333, 0.8333, 0.5075], ["Si", 0.1667, 1.0, 0.5075], ["Si", 0.3333, 0.3333, 0.5075], ["Si", 0.5, 0.6667, 0.5075], ["Si", 0.5, 0.1667, 0.5075], ["Si", 0.6667, 0.5, 0.5075], ["Si", 0.8333, 0.8333, 0.5075], ["Si", 0.6667, 1.0, 0.5075], ["Si", 0.8333, 0.3333, 0.5075], ["Si", 0.0, 0.6667, 0.5075], ["Si", 0.0, 0.1667, 0.5075], ["C", 0.1667, 0.6667, 0.4932], ["C", 0.3333, 0.0, 0.4932], ["C", 0.1667, 0.1667, 0.4932], ["C", 0.3333, 0.5, 0.4932], ["C", 0.5, 0.8333, 0.4932], ["C", 0.5, 0.3333, 0.4932], ["C", 0.6667, 0.6667, 0.4932], ["C", 0.8333, 0.0, 0.4932], ["C", 0.6667, 0.1667, 0.4932], ["C", 0.8333, 0.5, 0.4932], ["C", 0.0, 0.8333, 0.4932], ["C", 0.0, 0.3333, 0.4932], ["Si", 0.1667, 0.6667, 0.4504], ["Si", 0.3333, 0.0, 0.4504], ["Si", 0.1667, 0.1667, 0.4504], ["Si", 0.3333, 0.5, 0.4504], ["Si", 0.5, 0.8333, 0.4504], ["Si", 0.5, 0.3333, 0.4504], ["Si", 0.6667, 0.6667, 0.4504], ["Si", 0.8333, 0.0, 0.4504], ["Si", 0.6667, 0.1667, 0.4504], ["Si", 0.8333, 0.5, 0.4504], ["Si", 0.0, 0.8333, 0.4504], ["Si", 0.0, 0.3333, 0.4504], ["C", 1.0, 0.5, 0.4362], ["C", 0.1667, 0.8333, 0.4362], ["C", 0.0, 0.0, 0.4362], ["C", 0.1667, 0.3333, 0.4362], ["C", 0.3333, 0.6667, 0.4362], ["C", 0.3333, 0.1667, 0.4362], ["C", 0.5, 0.5, 0.4362], ["C", 0.6667, 0.8333, 0.4362], ["C", 0.5, 1.0, 0.4362], ["C", 0.6667, 0.3333, 0.4362], ["C", 0.8333, 0.6667, 0.4362], ["C", 0.8333, 0.1667, 0.4362], ["Si", 1.0, 0.5, 0.3933], ["Si", 0.1667, 0.8333, 0.3933], ["Si", 0.0, 0.0, 0.3933], ["Si", 0.1667, 0.3333, 0.3933], ["Si", 0.3333, 0.6667, 0.3933], ["Si", 0.3333, 0.1667, 0.3933], ["Si", 0.5, 0.5, 0.3933], ["Si", 0.6667, 0.8333, 0.3933], ["Si", 0.5, 1.0, 0.3933], ["Si", 0.6667, 0.3333, 0.3933], ["Si", 0.8333, 0.6667, 0.3933], ["Si", 0.8333, 0.1667, 0.3933], ["C", 0.1667, 0.6667, 0.3789], ["C", 0.3333, 0.0, 0.3789], ["C", 0.1667, 0.1667, 0.3789], ["C", 0.3333, 0.5, 0.3789], ["C", 0.5, 0.8333, 0.3789], ["C", 0.5, 0.3333, 0.3789], ["C", 0.6667, 0.6667, 0.3789], ["C", 0.8333, 0.0, 0.3789], ["C", 0.6667, 0.1667, 0.3789], ["C", 0.8333, 0.5, 0.3789], ["C", 0.0, 0.8333, 0.3789], ["C", 0.0, 0.3333, 0.3789], ["H", 0.1667, 0.6667, 0.3547], ["H", 0.3333, 0.0, 0.3547], ["H", 0.1667, 0.1667, 0.3547], ["H", 0.3333, 0.5, 0.3547], ["H", 0.5, 0.8333, 0.3547], ["H", 0.5, 0.3333, 0.3547], ["H", 0.6667, 0.6667, 0.3547], ["H", 0.8333, 0.0, 0.3547], ["H", 0.6667, 0.1667, 0.3547], ["H", 0.8333, 0.5, 0.3547], ["H", 0.0, 0.8333, 0.3547], ["H", 0.0, 0.3333, 0.3547], ["Si", 0.9992, 0.5056, 0.9993], ["Si", 0.1631, 0.8334, 0.0018], ["Si", 0.9975, 0.9998, 1.0], ["Si", 0.1671, 0.3342, 0.9989], ["Si", 0.3289, 0.667, 0.9978], ["Si", 0.3253, 0.1599, 0.9993], ["Si", 0.499, 0.4996, 0.9996], ["Si", 0.6573, 0.8336, 0.9988], ["Si", 0.4964, 0.0034, 0.0001], ["Si", 0.6651, 0.3327, 0.0002], ["Si", 0.8268, 0.6671, 0.0029], ["Si", 0.832, 0.1755, 0.9986], ["C", 0.1653, 0.6675, 0.0142], ["C", 0.3293, 0.9994, 0.015], ["C", 0.163, 0.1666, 0.0141], ["C", 0.3328, 0.5018, 0.0129], ["C", 0.4937, 0.8334, 0.0136], ["C", 0.495, 0.3301, 0.0134], ["C", 0.6609, 0.6685, 0.0144], ["C", 0.8298, 0.0023, 0.0121], ["C", 0.665, 0.1679, 0.0144], ["C", 0.8315, 0.5006, 0.0149], ["C", 0.9961, 0.8341, 0.0152], ["C", 0.0012, 0.3383, 0.0129], ["Si", 0.1668, 0.6666, 0.0571], ["Si", 0.3329, 0.0001, 0.0575], ["Si", 0.1661, 0.1669, 0.057], ["Si", 0.3334, 0.5006, 0.0565], ["Si", 0.4986, 0.833, 0.0567], ["Si", 0.4988, 0.3324, 0.0568], ["Si", 0.6651, 0.6671, 0.0573], ["Si", 0.8326, 0.0005, 0.0563], ["Si", 0.6666, 0.1669, 0.0571], ["Si", 0.8333, 0.4997, 0.0575], ["Si", 0.9995, 0.8338, 0.0578], ["Si", 0.0003, 0.3343, 0.0566], ["C", 0.1667, 0.5, 0.0713], ["C", 0.3333, 0.8333, 0.0713], ["C", 0.1667, 1.0, 0.0713], ["C", 0.3333, 0.3333, 0.0713], ["C", 0.5, 0.6667, 0.0713], ["C", 0.5, 0.1667, 0.0713], ["C", 0.6667, 0.5, 0.0713], ["C", 0.8333, 0.8333, 0.0713], ["C", 0.6667, 1.0, 0.0713], ["C", 0.8333, 0.3333, 0.0713], ["C", 0.0, 0.6667, 0.0713], ["C", 0.0, 0.1667, 0.0713], ["Si", 0.1667, 0.5, 0.1143], ["Si", 0.3333, 0.8333, 0.1143], ["Si", 0.1667, 1.0, 0.1143], ["Si", 0.3333, 0.3333, 0.1143], ["Si", 0.5, 0.6667, 0.1143], ["Si", 0.5, 0.1667, 0.1143], ["Si", 0.6667, 0.5, 0.1143], ["Si", 0.8333, 0.8333, 0.1143], ["Si", 0.6667, 1.0, 0.1143], ["Si", 0.8333, 0.3333, 0.1143], ["Si", 0.0, 0.6667, 0.1143], ["Si", 0.0, 0.1667, 0.1143], ["C", 0.1667, 0.6667, 0.1286], ["C", 0.3333, 0.0, 0.1286], ["C", 0.1667, 0.1667, 0.1286], ["C", 0.3333, 0.5, 0.1286], ["C", 0.5, 0.8333, 0.1286], ["C", 0.5, 0.3333, 0.1286], ["C", 0.6667, 0.6667, 0.1286], ["C", 0.8333, 0.0, 0.1286], ["C", 0.6667, 0.1667, 0.1286], ["C", 0.8333, 0.5, 0.1286], ["C", 0.0, 0.8333, 0.1286], ["C", 0.0, 0.3333, 0.1286], ["Si", 0.1667, 0.6667, 0.1714], ["Si", 0.3333, 0.0, 0.1714], ["Si", 0.1667, 0.1667, 0.1714], ["Si", 0.3333, 0.5, 0.1714], ["Si", 0.5, 0.8333, 0.1714], ["Si", 0.5, 0.3333, 0.1714], ["Si", 0.6667, 0.6667, 0.1714], ["Si", 0.8333, 0.0, 0.1714], ["Si", 0.6667, 0.1667, 0.1714], ["Si", 0.8333, 0.5, 0.1714], ["Si", 0.0, 0.8333, 0.1714], ["Si", 0.0, 0.3333, 0.1714], ["C", 1.0, 0.5, 0.1855], ["C", 0.1667, 0.8333, 0.1855], ["C", 0.0, 0.0, 0.1855], ["C", 0.1667, 0.3333, 0.1855], ["C", 0.3333, 0.6667, 0.1855], ["C", 0.3333, 0.1667, 0.1855], ["C", 0.5, 0.5, 0.1855], ["C", 0.6667, 0.8333, 0.1855], ["C", 0.5, 1.0, 0.1855], ["C", 0.6667, 0.3333, 0.1855], ["C", 0.8333, 0.6667, 0.1855], ["C", 0.8333, 0.1667, 0.1855], ["Si", 1.0, 0.5, 0.2285], ["Si", 0.1667, 0.8333, 0.2285], ["Si", 0.0, 0.0, 0.2285], ["Si", 0.1667, 0.3333, 0.2285], ["Si", 0.3333, 0.6667, 0.2285], ["Si", 0.3333, 0.1667, 0.2285], ["Si", 0.5, 0.5, 0.2285], ["Si", 0.6667, 0.8333, 0.2285], ["Si", 0.5, 1.0, 0.2285], ["Si", 0.6667, 0.3333, 0.2285], ["Si", 0.8333, 0.6667, 0.2285], ["Si", 0.8333, 0.1667, 0.2285], ["C", 0.1667, 0.6667, 0.2428], ["C", 0.3333, 0.0, 0.2428], ["C", 0.1667, 0.1667, 0.2428], ["C", 0.3333, 0.5, 0.2428], ["C", 0.5, 0.8333, 0.2428], ["C", 0.5, 0.3333, 0.2428], ["C", 0.6667, 0.6667, 0.2428], ["C", 0.8333, 0.0, 0.2428], ["C", 0.6667, 0.1667, 0.2428], ["C", 0.8333, 0.5, 0.2428], ["C", 0.0, 0.8333, 0.2428], ["C", 0.0, 0.3333, 0.2428], ["H", 0.1667, 0.6667, 0.2671], ["H", 0.3333, 0.0, 0.2671], ["H", 0.1667, 0.1667, 0.2671], ["H", 0.3333, 0.5, 0.2671], ["H", 0.5, 0.8333, 0.2671], ["H", 0.5, 0.3333, 0.2671], ["H", 0.6667, 0.6667, 0.2671], ["H", 0.8333, 0.0, 0.2671], ["H", 0.6667, 0.1667, 0.2671], ["H", 0.8333, 0.5, 0.2671], ["H", 0.0, 0.8333, 0.2671], ["H", 0.0, 0.3333, 0.2671], ["Lu", 0.7529, 0.6386, 0.7493], ["O", 0.4548, 0.6252, 0.7823], ["O", 0.399, 0.8319, 0.8123], ["O", 0.5196, 0.5283, 0.6583], ["Al", 0.6672, 0.9432, 0.8797], ["Lu", 0.852, 0.9739, 0.7554], ["O", 0.812, 0.9351, 0.8962], ["O", 0.4887, 0.0132, 0.9637], ["Lu", 0.1313, 0.3284, 0.7519], ["O", 0.3491, 0.1783, 0.6609], ["O", 0.0336, 0.2784, 0.8963], ["O", 0.7102, 0.4632, 0.8265], ["O", 0.661, 0.7885, 0.7434], ["O", 0.6952, 0.2722, 0.7571], ["Al", 0.6196, 0.5479, 0.8109], ["O", 0.6901, 0.9884, 0.7861], ["O", 0.1753, 0.6071, 0.7048], ["O", 0.1642, 0.8476, 0.7794], ["O", 0.1597, 0.8275, 0.6597], ["Al", 0.6653, 0.489, 0.9438], ["O", 0.0079, 0.5295, 0.9615], ["O", 0.3181, 0.6646, 0.9602], ["O", 0.8969, 0.5704, 0.7744], ["O", 0.4979, 0.7736, 0.8723], ["O", 0.9921, 0.1987, 0.8298], ["O", 0.7804, 0.2802, 0.8149], ["O", 0.9693, 0.3604, 0.7206], ["Al", 0.2754, 0.5237, 0.6869], ["O", 0.4559, 0.0821, 0.715], ["Al", 0.9702, 0.6674, 0.9451], ["Lu", 0.3331, 0.0867, 0.8734], ["O", 0.2134, 0.1659, 0.847], ["O", 0.1682, 0.5205, 0.7749], ["O", 0.6445, 0.8382, 0.9616], ["Lu", 0.2667, 0.7584, 0.8581], ["O", 0.0567, 0.0263, 0.7871], ["O", 0.1852, 0.362, 0.6588], ["Al", 0.1399, 0.9728, 0.9403], ["O", 0.9471, 0.0524, 0.709], ["O", 0.1203, 0.5918, 0.8924], ["O", 0.4462, 0.6434, 0.7068], ["O", 0.6738, 0.3437, 0.9633], ["O", 0.8177, 0.6567, 0.9656], ["Lu", 0.5417, 0.0152, 0.7545], ["Al", 0.3208, 0.9376, 0.8032], ["Al", 0.7532, 0.4025, 0.7886], ["O", 0.6426, 0.0347, 0.9104], ["O", 0.568, 0.3598, 0.7058], ["Al", 0.8232, 0.2385, 0.7406], ["O", 0.8858, 0.5634, 0.7072], ["O", 0.7206, 0.0702, 0.7208], ["O", 0.5566, 0.1937, 0.8671], ["O", 0.7529, 0.7249, 0.7983], ["O", 0.4242, 0.0903, 0.781], ["O", 0.245, 0.934, 0.8377], ["Al", 0.7981, 0.0349, 0.6873], ["O", 0.0003, 0.993, 0.9619], ["Lu", 0.983, 0.7832, 0.8137], ["Lu", 0.9735, 0.8062, 0.6907], ["Lu", 0.438, 0.8605, 0.9314], ["O", 0.0155, 0.9924, 0.6586], ["Lu", 0.3386, 0.3183, 0.9307], ["O", 0.3846, 0.8038, 0.7424], ["O", 0.8329, 0.6466, 0.6556], ["Lu", 0.113, 0.6597, 0.7516], ["O", 0.5969, 0.4437, 0.7764], ["O", 0.8325, 0.382, 0.8754], ["O", 0.6828, 0.8548, 0.6633], ["O", 0.9438, 0.839, 0.7427], ["O", 0.2969, 0.1339, 0.9623], ["Lu", 0.0316, 0.4058, 0.8599], ["Al", 0.1314, 0.9595, 0.7525], ["O", 0.5254, 0.5773, 0.8393], ["Lu", 0.0167, 0.07, 0.875], ["Al", 0.2895, 0.5173, 0.8018], ["Al", 0.1367, 0.1767, 0.8134], ["O", 0.0412, 0.641, 0.8388], ["O", 0.161, 0.8568, 0.7202], ["Al", 0.8172, 0.1344, 0.8115], ["O", 0.2646, 0.543, 0.8412], ["O", 0.7192, 0.6582, 0.7016], ["Al", 0.5115, 0.1948, 0.6813], ["O", 0.2243, 0.1393, 0.7363], ["O", 0.1893, 0.1005, 0.9086], ["Lu", 0.3247, 0.8493, 0.693], ["O", 0.5142, 0.4943, 0.9621], ["O", 0.9876, 0.4822, 0.6562], ["O", 0.0291, 0.8084, 0.9173], ["O", 0.3301, 0.9057, 0.8965], ["Lu", 0.9389, 0.6593, 0.8804], ["O", 0.6669, 0.3393, 0.6583], ["O", 0.9159, 0.2006, 0.7699], ["Lu", 0.1439, 0.4715, 0.929], ["Al", 0.7025, 0.3186, 0.8472], ["Lu", 0.171, 0.1825, 0.689], ["Al", 0.9927, 0.4918, 0.6943], ["Lu", 0.4575, 0.2543, 0.7469], ["O", 0.8356, 0.1919, 0.9617], ["Al", 0.7161, 0.5009, 0.6837], ["O", 0.4966, 0.0272, 0.6603], ["O", 0.3397, 0.4891, 0.9022], ["O", 0.2497, 0.3368, 0.793], ["Lu", 0.584, 0.8077, 0.8173], ["Lu", 0.685, 0.2638, 0.9142], ["O", 0.8198, 0.5351, 0.9198], ["Al", 0.4127, 0.5773, 0.8683], ["O", 0.144, 0.8289, 0.9645], ["O", 0.7194, 0.0089, 0.843], ["O", 0.1809, 0.3386, 0.9617], ["O", 0.5411, 0.3532, 0.9154], ["Al", 0.4736, 0.7014, 0.7453], ["O", 0.9474, 0.8423, 0.8559], ["O", 0.3393, 0.6704, 0.6583], ["Al", 0.5896, 0.6805, 0.6828], ["O", 0.2493, 0.3822, 0.7126], ["O", 0.8362, 0.1599, 0.659], ["Lu", 0.8214, 0.0101, 0.9403]]}, "structure_after_r2scan": {"lattice_angstrom": [[9.228, 5.328, 0.0], [-9.228, 5.328, 0.0], [0.0, 0.0, 44.075]], "sites_fractional": [["Si", 0.0002, 0.4966, 0.6205], ["Si", 0.1666, 0.8306, 0.6225], ["Si", 0.0051, 0.9972, 0.6218], ["Si", 0.1713, 0.3392, 0.6218], ["Si", 0.3354, 0.6672, 0.6216], ["Si", 0.3382, 0.1683, 0.6228], ["Si", 0.5044, 0.5047, 0.6214], ["Si", 0.6733, 0.839, 0.6229], ["Si", 0.5019, 0.0048, 0.6229], ["Si", 0.6714, 0.3346, 0.6205], ["Si", 0.8358, 0.6626, 0.6196], ["Si", 0.838, 0.167, 0.6225], ["C", 0.1685, 0.6661, 0.6076], ["C", 0.3339, 0.0002, 0.6082], ["C", 0.1708, 0.169, 0.609], ["C", 0.3375, 0.5026, 0.6071], ["C", 0.5044, 0.8372, 0.6093], ["C", 0.5029, 0.3354, 0.608], ["C", 0.6707, 0.6712, 0.6077], ["C", 0.8382, 0.0006, 0.6082], ["C", 0.6701, 0.167, 0.608], ["C", 0.835, 0.4977, 0.6058], ["C", 0.0022, 0.8314, 0.6071], ["C", 0.0026, 0.3316, 0.6071], ["Si", 0.1668, 0.6666, 0.5648], ["Si", 0.3331, 0.9999, 0.5651], ["Si", 0.1675, 0.1671, 0.5652], ["Si", 0.3337, 0.5003, 0.5646], ["Si", 0.501, 0.8343, 0.5653], ["Si", 0.5, 0.3335, 0.5648], ["Si", 0.6672, 0.6681, 0.5646], ["Si", 0.8339, 0.9996, 0.565], ["Si", 0.6673, 0.1666, 0.5649], ["Si", 0.8334, 0.4992, 0.5639], ["Si", 0.0005, 0.8329, 0.5645], ["Si", 0.0002, 0.3326, 0.5646], ["C", 0.1667, 0.5, 0.5505], ["C", 0.3333, 0.8333, 0.5505], ["C", 0.1667, 1.0, 0.5505], ["C", 0.3333, 0.3333, 0.5505], ["C", 0.5, 0.6667, 0.5505], ["C", 0.5, 0.1667, 0.5505], ["C", 0.6667, 0.5, 0.5505], ["C", 0.8333, 0.8333, 0.5505], ["C", 0.6667, 1.0, 0.5505], ["C", 0.8333, 0.3333, 0.5505], ["C", 0.0, 0.6667, 0.5505], ["C", 0.0, 0.1667, 0.5505], ["Si", 0.1667, 0.5, 0.5075], ["Si", 0.3333, 0.8333, 0.5075], ["Si", 0.1667, 1.0, 0.5075], ["Si", 0.3333, 0.3333, 0.5075], ["Si", 0.5, 0.6667, 0.5075], ["Si", 0.5, 0.1667, 0.5075], ["Si", 0.6667, 0.5, 0.5075], ["Si", 0.8333, 0.8333, 0.5075], ["Si", 0.6667, 1.0, 0.5075], ["Si", 0.8333, 0.3333, 0.5075], ["Si", 0.0, 0.6667, 0.5075], ["Si", 0.0, 0.1667, 0.5075], ["C", 0.1667, 0.6667, 0.4932], ["C", 0.3333, 0.0, 0.4932], ["C", 0.1667, 0.1667, 0.4932], ["C", 0.3333, 0.5, 0.4932], ["C", 0.5, 0.8333, 0.4932], ["C", 0.5, 0.3333, 0.4932], ["C", 0.6667, 0.6667, 0.4932], ["C", 0.8333, 0.0, 0.4932], ["C", 0.6667, 0.1667, 0.4932], ["C", 0.8333, 0.5, 0.4932], ["C", 0.0, 0.8333, 0.4932], ["C", 0.0, 0.3333, 0.4932], ["Si", 0.1667, 0.6667, 0.4504], ["Si", 0.3333, 0.0, 0.4504], ["Si", 0.1667, 0.1667, 0.4504], ["Si", 0.3333, 0.5, 0.4504], ["Si", 0.5, 0.8333, 0.4504], ["Si", 0.5, 0.3333, 0.4504], ["Si", 0.6667, 0.6667, 0.4504], ["Si", 0.8333, 0.0, 0.4504], ["Si", 0.6667, 0.1667, 0.4504], ["Si", 0.8333, 0.5, 0.4504], ["Si", 0.0, 0.8333, 0.4504], ["Si", 0.0, 0.3333, 0.4504], ["C", 1.0, 0.5, 0.4362], ["C", 0.1667, 0.8333, 0.4362], ["C", 0.0, 0.0, 0.4362], ["C", 0.1667, 0.3333, 0.4362], ["C", 0.3333, 0.6667, 0.4362], ["C", 0.3333, 0.1667, 0.4362], ["C", 0.5, 0.5, 0.4362], ["C", 0.6667, 0.8333, 0.4362], ["C", 0.5, 1.0, 0.4362], ["C", 0.6667, 0.3333, 0.4362], ["C", 0.8333, 0.6667, 0.4362], ["C", 0.8333, 0.1667, 0.4362], ["Si", 1.0, 0.5, 0.3933], ["Si", 0.1667, 0.8333, 0.3933], ["Si", 0.0, 0.0, 0.3933], ["Si", 0.1667, 0.3333, 0.3933], ["Si", 0.3333, 0.6667, 0.3933], ["Si", 0.3333, 0.1667, 0.3933], ["Si", 0.5, 0.5, 0.3933], ["Si", 0.6667, 0.8333, 0.3933], ["Si", 0.5, 1.0, 0.3933], ["Si", 0.6667, 0.3333, 0.3933], ["Si", 0.8333, 0.6667, 0.3933], ["Si", 0.8333, 0.1667, 0.3933], ["C", 0.1667, 0.6667, 0.3789], ["C", 0.3333, 0.0, 0.3789], ["C", 0.1667, 0.1667, 0.3789], ["C", 0.3333, 0.5, 0.3789], ["C", 0.5, 0.8333, 0.3789], ["C", 0.5, 0.3333, 0.3789], ["C", 0.6667, 0.6667, 0.3789], ["C", 0.8333, 0.0, 0.3789], ["C", 0.6667, 0.1667, 0.3789], ["C", 0.8333, 0.5, 0.3789], ["C", 0.0, 0.8333, 0.3789], ["C", 0.0, 0.3333, 0.3789], ["H", 0.1667, 0.6667, 0.3547], ["H", 0.3333, 0.0, 0.3547], ["H", 0.1667, 0.1667, 0.3547], ["H", 0.3333, 0.5, 0.3547], ["H", 0.5, 0.8333, 0.3547], ["H", 0.5, 0.3333, 0.3547], ["H", 0.6667, 0.6667, 0.3547], ["H", 0.8333, 0.0, 0.3547], ["H", 0.6667, 0.1667, 0.3547], ["H", 0.8333, 0.5, 0.3547], ["H", 0.0, 0.8333, 0.3547], ["H", 0.0, 0.3333, 0.3547], ["Si", 0.9987, 0.5031, 0.9998], ["Si", 0.1626, 0.8309, 0.0021], ["Si", 0.9974, 0.9975, 0.0001], ["Si", 0.1673, 0.3316, 0.9993], ["Si", 0.3283, 0.664, 0.9982], ["Si", 0.3249, 0.1575, 0.9997], ["Si", 0.4988, 0.4973, 0.9995], ["Si", 0.6583, 0.8325, 0.9986], ["Si", 0.4958, 0.0011, 0.9999], ["Si", 0.6646, 0.3306, 0.0007], ["Si", 0.8267, 0.6648, 0.0028], ["Si", 0.8315, 0.1734, 0.9986], ["C", 0.165, 0.6655, 0.0145], ["C", 0.3293, 0.9972, 0.0151], ["C", 0.1627, 0.1644, 0.0143], ["C", 0.3328, 0.4996, 0.0131], ["C", 0.494, 0.8317, 0.0135], ["C", 0.4948, 0.3283, 0.0136], ["C", 0.6611, 0.667, 0.0142], ["C", 0.8302, 0.001, 0.0122], ["C", 0.6644, 0.1656, 0.0144], ["C", 0.8311, 0.4987, 0.0151], ["C", 0.9956, 0.8319, 0.0153], ["C", 0.0009, 0.336, 0.013], ["Si", 0.1668, 0.6663, 0.0571], ["Si", 0.3329, 0.9996, 0.0574], ["Si", 0.166, 0.1664, 0.057], ["Si", 0.3335, 0.5002, 0.0565], ["Si", 0.4985, 0.8326, 0.0565], ["Si", 0.4985, 0.3319, 0.0567], ["Si", 0.6651, 0.6668, 0.0571], ["Si", 0.8327, 0.0003, 0.0562], ["Si", 0.6664, 0.1663, 0.057], ["Si", 0.8333, 0.4994, 0.0575], ["Si", 0.9993, 0.8334, 0.0577], ["Si", 0.0003, 0.334, 0.0565], ["C", 0.1667, 0.5, 0.0713], ["C", 0.3333, 0.8333, 0.0713], ["C", 0.1667, 1.0, 0.0713], ["C", 0.3333, 0.3333, 0.0713], ["C", 0.5, 0.6667, 0.0713], ["C", 0.5, 0.1667, 0.0713], ["C", 0.6667, 0.5, 0.0713], ["C", 0.8333, 0.8333, 0.0713], ["C", 0.6667, 1.0, 0.0713], ["C", 0.8333, 0.3333, 0.0713], ["C", 0.0, 0.6667, 0.0713], ["C", 0.0, 0.1667, 0.0713], ["Si", 0.1667, 0.5, 0.1143], ["Si", 0.3333, 0.8333, 0.1143], ["Si", 0.1667, 1.0, 0.1143], ["Si", 0.3333, 0.3333, 0.1143], ["Si", 0.5, 0.6667, 0.1143], ["Si", 0.5, 0.1667, 0.1143], ["Si", 0.6667, 0.5, 0.1143], ["Si", 0.8333, 0.8333, 0.1143], ["Si", 0.6667, 1.0, 0.1143], ["Si", 0.8333, 0.3333, 0.1143], ["Si", 0.0, 0.6667, 0.1143], ["Si", 0.0, 0.1667, 0.1143], ["C", 0.1667, 0.6667, 0.1286], ["C", 0.3333, 0.0, 0.1286], ["C", 0.1667, 0.1667, 0.1286], ["C", 0.3333, 0.5, 0.1286], ["C", 0.5, 0.8333, 0.1286], ["C", 0.5, 0.3333, 0.1286], ["C", 0.6667, 0.6667, 0.1286], ["C", 0.8333, 0.0, 0.1286], ["C", 0.6667, 0.1667, 0.1286], ["C", 0.8333, 0.5, 0.1286], ["C", 0.0, 0.8333, 0.1286], ["C", 0.0, 0.3333, 0.1286], ["Si", 0.1667, 0.6667, 0.1714], ["Si", 0.3333, 0.0, 0.1714], ["Si", 0.1667, 0.1667, 0.1714], ["Si", 0.3333, 0.5, 0.1714], ["Si", 0.5, 0.8333, 0.1714], ["Si", 0.5, 0.3333, 0.1714], ["Si", 0.6667, 0.6667, 0.1714], ["Si", 0.8333, 0.0, 0.1714], ["Si", 0.6667, 0.1667, 0.1714], ["Si", 0.8333, 0.5, 0.1714], ["Si", 0.0, 0.8333, 0.1714], ["Si", 0.0, 0.3333, 0.1714], ["C", 1.0, 0.5, 0.1855], ["C", 0.1667, 0.8333, 0.1855], ["C", 0.0, 0.0, 0.1855], ["C", 0.1667, 0.3333, 0.1855], ["C", 0.3333, 0.6667, 0.1855], ["C", 0.3333, 0.1667, 0.1855], ["C", 0.5, 0.5, 0.1855], ["C", 0.6667, 0.8333, 0.1855], ["C", 0.5, 1.0, 0.1855], ["C", 0.6667, 0.3333, 0.1855], ["C", 0.8333, 0.6667, 0.1855], ["C", 0.8333, 0.1667, 0.1855], ["Si", 1.0, 0.5, 0.2285], ["Si", 0.1667, 0.8333, 0.2285], ["Si", 0.0, 0.0, 0.2285], ["Si", 0.1667, 0.3333, 0.2285], ["Si", 0.3333, 0.6667, 0.2285], ["Si", 0.3333, 0.1667, 0.2285], ["Si", 0.5, 0.5, 0.2285], ["Si", 0.6667, 0.8333, 0.2285], ["Si", 0.5, 1.0, 0.2285], ["Si", 0.6667, 0.3333, 0.2285], ["Si", 0.8333, 0.6667, 0.2285], ["Si", 0.8333, 0.1667, 0.2285], ["C", 0.1667, 0.6667, 0.2428], ["C", 0.3333, 0.0, 0.2428], ["C", 0.1667, 0.1667, 0.2428], ["C", 0.3333, 0.5, 0.2428], ["C", 0.5, 0.8333, 0.2428], ["C", 0.5, 0.3333, 0.2428], ["C", 0.6667, 0.6667, 0.2428], ["C", 0.8333, 0.0, 0.2428], ["C", 0.6667, 0.1667, 0.2428], ["C", 0.8333, 0.5, 0.2428], ["C", 0.0, 0.8333, 0.2428], ["C", 0.0, 0.3333, 0.2428], ["H", 0.1667, 0.6667, 0.2671], ["H", 0.3333, 0.0, 0.2671], ["H", 0.1667, 0.1667, 0.2671], ["H", 0.3333, 0.5, 0.2671], ["H", 0.5, 0.8333, 0.2671], ["H", 0.5, 0.3333, 0.2671], ["H", 0.6667, 0.6667, 0.2671], ["H", 0.8333, 0.0, 0.2671], ["H", 0.6667, 0.1667, 0.2671], ["H", 0.8333, 0.5, 0.2671], ["H", 0.0, 0.8333, 0.2671], ["H", 0.0, 0.3333, 0.2671], ["Lu", 0.7523, 0.6236, 0.7496], ["O", 0.4532, 0.6106, 0.7825], ["O", 0.3987, 0.8162, 0.8125], ["O", 0.5176, 0.5237, 0.6584], ["Al", 0.6663, 0.9304, 0.8796], ["Lu", 0.8509, 0.9602, 0.7552], ["O", 0.8095, 0.9198, 0.8961], ["O", 0.4885, 0.0085, 0.9633], ["Lu", 0.132, 0.3117, 0.7519], ["O", 0.3507, 0.1735, 0.6611], ["O", 0.0246, 0.2612, 0.8983], ["O", 0.7085, 0.4468, 0.8271], ["O", 0.6588, 0.7736, 0.7444], ["O", 0.6963, 0.258, 0.7579], ["Al", 0.618, 0.5311, 0.8114], ["O", 0.6907, 0.9749, 0.7865], ["O", 0.1744, 0.5962, 0.7049], ["O", 0.1647, 0.8346, 0.7796], ["O", 0.1604, 0.8244, 0.6598], ["Al", 0.6646, 0.4833, 0.9438], ["O", 0.0067, 0.5248, 0.9619], ["O", 0.3167, 0.6582, 0.9606], ["O", 0.8981, 0.5561, 0.7752], ["O", 0.4988, 0.7592, 0.8719], ["O", 0.9915, 0.1826, 0.8303], ["O", 0.782, 0.2669, 0.8159], ["O", 0.9692, 0.3468, 0.7202], ["Al", 0.2777, 0.5164, 0.6869], ["O", 0.4581, 0.0726, 0.715], ["Al", 0.9695, 0.662, 0.9452], ["Lu", 0.3324, 0.0711, 0.8737], ["O", 0.2136, 0.1514, 0.8471], ["O", 0.1684, 0.5056, 0.7745], ["O", 0.6485, 0.84, 0.9614], ["Lu", 0.2664, 0.7433, 0.858], ["O", 0.056, 0.0119, 0.7874], ["O", 0.1855, 0.3559, 0.6591], ["Al", 0.1385, 0.9664, 0.9408], ["O", 0.949, 0.0424, 0.7092], ["O", 0.1175, 0.5786, 0.8927], ["O", 0.4474, 0.6369, 0.7068], ["O", 0.6735, 0.3404, 0.9638], ["O", 0.8173, 0.6519, 0.9656], ["Lu", 0.5431, 0.0015, 0.7544], ["Al", 0.3219, 0.9229, 0.8031], ["Al", 0.7542, 0.3882, 0.7893], ["O", 0.6452, 0.0251, 0.9102], ["O", 0.5699, 0.3507, 0.7065], ["Al", 0.8244, 0.2268, 0.7407], ["O", 0.8858, 0.5527, 0.7076], ["O", 0.7224, 0.0584, 0.7208], ["O", 0.5559, 0.181, 0.8685], ["O", 0.7515, 0.7081, 0.7991], ["O", 0.4248, 0.0761, 0.7809], ["O", 0.2466, 0.9198, 0.8377], ["Al", 0.8023, 0.0287, 0.6871], ["O", 0.9998, 0.9889, 0.9621], ["Lu", 0.982, 0.767, 0.8134], ["Lu", 0.974, 0.8005, 0.6909], ["Lu", 0.4435, 0.8521, 0.9321], ["O", 0.0149, 0.9881, 0.6588], ["Lu", 0.3376, 0.3104, 0.9308], ["O", 0.3825, 0.7906, 0.7431], ["O", 0.8328, 0.6417, 0.6561], ["Lu", 0.1133, 0.6464, 0.7516], ["O", 0.5965, 0.4281, 0.7768], ["O", 0.8309, 0.368, 0.8766], ["O", 0.6845, 0.8489, 0.6634], ["O", 0.9432, 0.8253, 0.7432], ["O", 0.2961, 0.1296, 0.9628], ["Lu", 0.0282, 0.388, 0.8608], ["Al", 0.1313, 0.9472, 0.7527], ["O", 0.5218, 0.5595, 0.8394], ["Lu", 0.0148, 0.052, 0.8746], ["Al", 0.2881, 0.5024, 0.8018], ["Al", 0.1369, 0.1623, 0.8135], ["O", 0.0408, 0.6281, 0.8392], ["O", 0.1617, 0.848, 0.7202], ["Al", 0.8175, 0.1211, 0.8115], ["O", 0.2613, 0.5266, 0.8413], ["O", 0.7189, 0.6491, 0.7021], ["Al", 0.5123, 0.1868, 0.6814], ["O", 0.2227, 0.1287, 0.7367], ["O", 0.1898, 0.0908, 0.9088], ["Lu", 0.3244, 0.8406, 0.6928], ["O", 0.5132, 0.4886, 0.9621], ["O", 0.9866, 0.4776, 0.6564], ["O", 0.0288, 0.8018, 0.9173], ["O", 0.3318, 0.8908, 0.8965], ["Lu", 0.9403, 0.6481, 0.8806], ["O", 0.6669, 0.3337, 0.6584], ["O", 0.9161, 0.1877, 0.7702], ["Lu", 0.1396, 0.4628, 0.93], ["Al", 0.7014, 0.3036, 0.8481], ["Lu", 0.1731, 0.1755, 0.6887], ["Al", 0.992, 0.4804, 0.6944], ["Lu", 0.4565, 0.241, 0.7473], ["O", 0.8347, 0.1896, 0.9616], ["Al", 0.7179, 0.4929, 0.6843], ["O", 0.4966, 0.0209, 0.6602], ["O", 0.334, 0.4785, 0.9024], ["O", 0.2494, 0.3221, 0.7932], ["Lu", 0.5846, 0.7928, 0.8175], ["Lu", 0.6838, 0.2536, 0.9158], ["O", 0.8196, 0.5276, 0.9201], ["Al", 0.4099, 0.5621, 0.8682], ["O", 0.1422, 0.8243, 0.9648], ["O", 0.719, 0.9961, 0.843], ["O", 0.1814, 0.333, 0.9621], ["O", 0.5405, 0.3457, 0.916], ["Al", 0.4711, 0.6874, 0.7457], ["O", 0.9512, 0.8321, 0.8557], ["O", 0.339, 0.666, 0.6587], ["Al", 0.5915, 0.6742, 0.683], ["O", 0.2537, 0.3752, 0.7128], ["O", 0.8375, 0.155, 0.6593], ["Lu", 0.826, 0.0113, 0.9391]]}, "definitions": "The barrier for holes is the channel's valence edge less the insulator's, and that for electrons is the insulator's conduction edge less the channel's. By our own rule, the glass's valence edge passes over one filled level for every 20 anions, which in oxides usually puts it 0.2 to 0.7 eV under the highest, and with nitrogen can put it further. Its conduction edge passes over up to as many empty levels that are spread over fewer than ten atoms.", "run_times": ["r²SCAN and HSE06 on the channel's crystal (8 atoms): 8 s on 16 vCPUs (Intel Xeon).", "melt, quench and vibrations of the glass with PET-MAD, 6 runs (110 atoms): 2,992 to 3,443 s each on 4 vCPUs (AMD EPYC).", "r²SCAN relaxation of the glass in the DFT code, 6 runs (110 atoms): 153 to 963 s each on 16 vCPUs (AMD EPYC, Intel Xeon).", "levels of the glass in the DFT code, once with HSE06 and twice with dielectric-dependent PBE0, 6 runs (110 atoms): 305 to 1,086 s each on 16 vCPUs (AMD EPYC, Intel Xeon).", "melt and quench of the insulator on the channel with PET-MAD, 10 runs (285 atoms): 688 to 1,460 s each on 16 vCPUs (AMD EPYC, Intel Xeon).", "r²SCAN relaxation of the stack in the DFT code, 10 runs (381 atoms): 177 to 743 s each on 16 vCPUs (AMD EPYC, Intel Xeon)."]}